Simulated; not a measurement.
{"formula": "Mo2Co3Ir3", "space_group": "P-6m2", "property": "relaxed structure and formation energy", "method": {"name": "r²SCAN", "program": "dft", "known_error": "On magnetic metals in our tests, it missed measured formation enthalpies by 0.08 eV per atom and volumes by 2% on average. Its competing phases and elements may have used any of our builds. Put on one zero, their energies agreed within 0.13 meV per atom in nine of ten, but about one magnetic run in fifty ended in another state."}, "notes": ["A learned potential took the relaxation's first steps, and DFT finished it. No distortion of lower symmetry was looked for, except any that an order of spins or orbitals brings, so the crystal may be unstable against one.", "The values with spin–orbit coupling rest on a further run, with no atom moved and the spins started along c. All the others leave it out.", "The hull is built from a list of measured and predicted phases of these elements, in the same method. Most of those were relaxed by a learned potential and then loosely by DFT, which in a few left the potential's cell as it was.", "In our tests the cohesive energies of 22 transition metals missed by 0.4 eV per atom on average, and a compound carries its elements' errors in proportion.", "The states at the Fermi level are averaged over about 0.1 eV.", "A label such as Mo1 counts that element's sites, in the structure's order.", "The formation energy is relative to bcc Mo, ferromagnetic fcc Co (lower in r²SCAN than its usual form) and fcc Ir.", "Our list of phases has no other structure of this formula, so none was compared.", "r²SCAN puts the magnetic metals Cr, Fe and Co too low in energy beside many of their compounds, so one that has been made can seem unstable, most of all where that element is among its competing phases. In our tests, the formation energies of CoSb, Co₂P, Zr₂Co, HfCo₂, FeGe, FeSi and Cr₃Si lay about 0.1 to 0.2 eV per atom above measured ones, but those of Pt's alloys with Cr or Fe (CrPt₃, FePt, FePt₃ and Fe₃Pt) lay about as far below.", "r²SCAN can give a metal moments that are too large, or that the real one lacks, and can choose the wrong order."], "values": {"formation_energy_eV_per_atom": -0.147, "energy_above_hull_meV_per_atom": 73, "cohesive_energy_eV_per_atom": 6.0, "band_gap_eV": 0.0, "states_at_fermi_level_per_eV_per_atom": 0.44, "unenhanced_sommerfeld_coefficient_mJ_per_K2_per_mol_of_atoms": 1.03, "density_g_per_cm3": 14.8, "volume_Å3_per_atom": 13.25, "magnetic_order": "ferromagnetic", "kind_of_order_is_decided_in_this_method": true, "net_moment_μB_per_formula_unit": 3.65, "formation_energy_with_spin_orbit_eV_per_atom": -0.15, "band_gap_with_spin_orbit_eV": 0.0, "states_at_fermi_level_with_spin_orbit_per_eV_per_atom": 0.43, "dimensions_of_bonding": 3, "is_polar": false, "nearest_neighbours_Å": {"Mo–Co": 2.62, "Co–Ir": 2.63, "Mo–Ir": 2.65}, "neighbours": {"Mo1": "6 Ir at 2.65 Å and 6 Co at 2.68 Å [anticuboctahedron]", "Mo2": "6 Co at 2.62 Å and 6 Ir at 2.68 Å [anticuboctahedron]", "Co": "4 Mo (2 at 2.62 and 2 at 2.68 Å), 4 Ir at 2.63 Å and 4 Co (2 at 2.67 and 2 at 2.70 Å) [anticuboctahedron]", "Ir": "4 Co at 2.63 Å, 4 Ir (2 at 2.64 and 2 at 2.73 Å) and 4 Mo (2 at 2.65 and 2 at 2.68 Å) [anticuboctahedron]"}, "shortest_distances_of_other_pairs_Å": {"Mo–Mo": 3.76}, "lowest_mixture_of_other_formulas": [{"formula": "MoIr2", "space_group": "Pnma", "share_of_atoms": 0.375, "formation_energy_eV_per_atom": -0.361, "structure_is_from": "Alexandria"}, {"formula": "Co", "share_of_atoms": 0.375}, {"formula": "MoIr", "space_group": "Pmma", "share_of_atoms": 0.25, "formation_energy_eV_per_atom": -0.34, "structure_is_from": "the Materials Project"}], "energy_above_that_mixture_meV_per_atom": 73}, "structure": {"cell": {"a": 5.366, "c": 4.252}, "sites": [["Mo", "1a", 0, 0, 0], ["Mo", "1d", "1/3", "2/3", 0.5], ["Co", "3j", 0.499, 0.501, 0], ["Ir", "3k", 0.8305, 0.1695, 0.5]], "relaxed_in": "r²SCAN", "before_relaxation": {"source": "a calculated one from the Open Quantum Materials Database", "space_group": "P-6m2", "cell": {"a": 5.398, "c": 4.22}, "sites": [["Mo", "1a", 0, 0, 0], ["Mo", "1d", "1/3", "2/3", 0.5], ["Co", "3j", 0.4991, 0.5009, 0], ["Ir", "3k", 0.8288, 0.1712, 0.5]]}}, "run_times": {"relaxation_and_ground_state": ["The learned potential PET-OMat, first guess at the structure, which DFT may not use (8 atoms): 12 s on 4 vCPUs (AMD EPYC).", "r²SCAN single point, 8 runs: from 14 s (8 atoms, 392 k-points, light settings) to 91 s (8 atoms, 1,200 k-points, spin-polarised) on 4 vCPUs (Intel Xeon), summing to 5.4 min.", "r²SCAN single point, 7 runs (16 atoms, spin-polarised): from 13 s (192 k-points, light settings) to 68 s (600 k-points) on 16 vCPUs, summing to 4.0 min.", "r²SCAN relaxation, 3 runs (spin-polarised): from 22 s (8 atoms, 441 k-points, 5 steps) to 2.5 min (16 atoms, 180 k-points, 6 steps) on 16 vCPUs (Intel Xeon), summing to 3.5 min.", "r²SCAN single point with band energies (8 atoms, 1,200 k-points, bands at 171 k-points, spin-polarised): 21 s on 16 vCPUs (AMD EPYC).", "r²SCAN single point with density of states (8 atoms, 252 k-points, 2,016-point k-mesh for the density of states, spin-polarised): 15 s on 16 vCPUs (Intel Xeon).", "r²SCAN+SOC single point with density of states (8 atoms, 252 k-points, 2,016-point k-mesh for the density of states): 44 s on 16 vCPUs (Intel Xeon).", "Together these used 2.7 vCPU-hours."]}}